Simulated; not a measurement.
{"formula": "La5ScZn4", "space_group": "P4/mmm", "property": "relaxed structure and formation energy", "method": {"name": "r²SCAN", "program": "dft", "known_error": "On alloys and other crystals with few anions or none in our tests, it missed measured formation enthalpies by 0.05 eV per atom and volumes by 1.5% on average. Its competing phases and elements may have used any of our builds. Put on one zero, their energies agreed within 0.13 meV per atom in nine of ten, but about one magnetic run in fifty ended in another state."}, "notes": ["A learned potential took the relaxation's first steps, and DFT finished it. No distortion of lower symmetry was looked for, except any that an order of spins or orbitals brings, so the crystal may be unstable against one.", "The hull is built from a list of measured and predicted phases of these elements, in the same method. Most of those were relaxed by a learned potential and then loosely by DFT, which in a few left the potential's cell as it was.", "In our tests the cohesive energies of 22 transition metals missed by 0.4 eV per atom on average, and a compound carries its elements' errors in proportion.", "The states at the Fermi level are averaged over about 0.1 eV.", "A label such as La1 counts that element's sites, in the structure's order.", "The formation energy is relative to double hcp La, hcp Sc (ferromagnetic in r²SCAN, unlike the real metal; the moments lower that metal by about 40 meV per Sc atom) and hcp Zn.", "Our list of phases has no other structure of this formula, so none was compared.", "r²SCAN can give a metal moments that are too large, or that the real one lacks, and can choose the wrong order."], "caution": "Some of these results are doubtful; see the notes after them.", "values": {"formation_energy_eV_per_atom": -0.242, "energy_above_hull_meV_per_atom": 50, "cohesive_energy_eV_per_atom": 3.2, "band_gap_eV": 0.0, "states_at_fermi_level_per_eV_per_atom": 0.84, "unenhanced_sommerfeld_coefficient_mJ_per_K2_per_mol_of_atoms": 1.97, "density_g_per_cm3": 6.06, "volume_Å3_per_atom": 27.44, "magnetic_order": "ferromagnetic", "kind_of_order_is_decided_in_this_method": false, "net_moment_μB_per_formula_unit": 0.34, "dimensions_of_bonding": 3, "is_polar": false, "nearest_neighbours_Å": {"La–Zn": 3.19, "La–Sc": 3.5}, "neighbours": {"La1": "8 Zn at 3.25 Å and 6 La (2 at 3.74 and 4 at 3.76 Å)", "La2": "8 Zn (4 at 3.26 and 4 at 3.28 Å) and 6 La (1 at 3.67, 1 at 3.74 and 4 at 3.76 Å)", "La3": "4 Zn at 3.19 Å, 4 Sc at 3.50 Å and 5 La (1 at 3.67 and 4 at 3.76 Å)", "Sc": "8 La at 3.50 Å and 4 Sc at 3.76 Å", "Zn1": "8 La (4 at 3.25 and 4 at 3.26 Å)", "Zn2": "8 La (4 at 3.19 and 4 at 3.28 Å)"}, "shortest_distances_of_other_pairs_Å": {"Zn–Zn": 3.72}, "lowest_mixture_of_other_formulas": [{"formula": "La2Zn", "space_group": "I4/mmm", "share_of_atoms": 0.6, "formation_energy_eV_per_atom": -0.242, "structure_is_by_analogy": true}, {"formula": "LaZn", "space_group": "Pm-3m", "share_of_atoms": 0.2, "formation_energy_eV_per_atom": -0.329, "structure_is_from": "the Materials Project"}, {"formula": "ScZn", "space_group": "Pm-3m", "share_of_atoms": 0.2, "formation_energy_eV_per_atom": -0.407, "structure_is_from": "the Materials Project"}], "energy_above_that_mixture_meV_per_atom": 50}, "structure": {"cell": {"a": 3.764, "c": 19.372}, "sites": [["La", "1a", 0, 0, 0], ["La", "2g", 0, 0, 0.1932], ["La", "2g", 0, 0, 0.3828], ["Sc", "1d", 0.5, 0.5, 0.5], ["Zn", "2h", 0.5, 0.5, 0.0961], ["Zn", "2h", 0.5, 0.5, 0.292]], "relaxed_in": "r²SCAN", "before_relaxation": {"source": "a calculated one from the Alexandria database", "space_group": "P4/mmm", "cell": {"a": 3.768, "c": 19.38}, "sites": [["La", "1a", 0, 0, 0], ["La", "2g", 0, 0, 0.1932], ["La", "2g", 0, 0, 0.3844], ["Sc", "1d", 0.5, 0.5, 0.5], ["Zn", "2h", 0.5, 0.5, 0.0956], ["Zn", "2h", 0.5, 0.5, 0.292]]}}, "notes_on_the_results": {"notes": ["The magnetic order is undecided, since the lowest states are too close to rank with confidence."]}, "run_times": {"relaxation_and_ground_state": ["The learned potential PET-MAD, first guess at the structure, which DFT may not use (10 atoms): 13 s on 4 vCPUs (Intel Xeon).", "r²SCAN single point, 6 runs (10 atoms): from 14 s (128 k-points, light settings) to 58 s (196 k-points, spin-polarised, light settings) on 4 vCPUs (Intel Xeon), summing to 4.3 min.", "r²SCAN single point, 9 runs (spin-polarised): from 8 s (20 atoms, 64 k-points, light settings) to 36 s (40 atoms, 32 k-points, light settings) on 16 vCPUs (AMD EPYC), summing to 2.7 min.", "r²SCAN relaxation (10 atoms, 144 k-points, spin-polarised, 5 steps): 26 s on 16 vCPUs (AMD EPYC).", "r²SCAN single point with band energies (10 atoms, 392 k-points, bands at 100 k-points, spin-polarised): 1.9 min on 16 vCPUs (Intel Xeon).", "Together these used 98 vCPU-minutes."]}}